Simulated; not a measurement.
{"formula": "LiTbP4O12", "space_group": "C2/c", "property": "relaxed structure and formation energy", "method": {"name": "r²SCAN", "program": "our DFT code", "known_error": "On compounds of trivalent lanthanides with 4f in the core in our tests, it missed measured volumes by 1.5% and five formation enthalpies by 0.1 eV per atom on average. Its competing phases and elements may have used any of our builds. Put on one zero, their energies agreed within 0.13 meV per atom in nine of ten, but about one magnetic run in fifty ended in another state."}, "notes": ["A learned potential took the relaxation's first steps, and DFT finished it. No distortion of lower symmetry was looked for, except any that an order of spins or orbitals brings, so the crystal may be unstable against one.", "The hull is built from a list of measured and predicted phases of these elements, in the same method. Most of those were relaxed by a learned potential and then loosely by DFT, which in a few left the potential's cell as it was.", "A label such as P1 counts that element's sites, in the structure's order.", "The formation energy is relative to bcc Li, hcp Tb (taken without spin, though weak 5d moments would lower that metal by about 20 meV per atom in r²SCAN with 4f frozen), black P (measured enthalpies usually start from red P or else from white P, which lies higher) and O₂ molecules.", "Our list of phases has no other structure of this formula, so none was compared.", "Tb is calculated as trivalent, with its 4f electrons held in the core, so their moment and levels are left out. Its PAW file is pslibrary's, regenerated with an added f projector that was set by agreement with VASP.", "Holding 4f in the core leaves false steps in formation energy from one lanthanide to the next. In our tests against measurement, and relative to La₂O₃, the sesquioxides in plain r²SCAN are bound too weakly by 0.4 eV for each Pr, 0.25 for Nd and 0.1 for Sm, and too strongly by up to 0.1 for Tb to Er and 0.2 for Tm. Gd's and Lu's, with 4f in the valence, are 0.15 and 0.2 too weak on that scale. The steps are smaller in alloys. The energy above the hull mostly cancels these steps. A frozen 4f shell overstates the lanthanides' contraction. In our r²SCAN tests against measured cells, insulators' volumes were typically 2% too large with Pr or Nd and 1 to 2% too small with Dy to Tm, against 0.5% too large with Y, La or Lu. Tb's filled 4f level can really lie above the anions' bands, and narrow the gap greatly. Tb₂O₃'s measured optical gap is 3.8 eV (quoted by Gillen et al., arXiv:1208.0503), while in our test HSE06 gave 5.1 with Tb's 4f shell frozen.", "The gap in r²SCAN is usually too narrow, unless a real 4f level lies inside it."], "structure": {"cell": {"a": 16.279, "b": 7.021, "c": 9.6, "beta": 126.14}, "sites": [["Li", "4e", 0, 0.2064, 0.25], ["Tb", "4e", 0, 0.7033, 0.25], ["P", "8f", 0.1374, 0.9471, 0.6602], ["P", "8f", 0.1463, 0.3493, 0.5969], ["O", "8f", 0.0648, 0.0032, 0.2025], ["O", "8f", 0.0704, 0.4147, 0.4161], ["O", "8f", 0.113, 0.2172, 0.0439], ["O", "8f", 0.1283, 0.3847, 0.7295], ["O", "8f", 0.1568, 0.1245, 0.5802], ["O", "8f", 0.2449, 0.079, 0.3428]], "relaxed_in": "r²SCAN", "before_relaxation": {"source": "a measured one from the Crystallography Open Database", "space_group": "C2/c", "cell": {"a": 16.334, "b": 7.05, "c": 9.629, "beta": 126.03}, "sites": [["Li", "4e", 0, 0.205, 0.25], ["Tb", "4e", 0, 0.7025, 0.25], ["P", "8f", 0.1379, 0.947, 0.6608], ["P", "8f", 0.1471, 0.348, 0.5969], ["O", "8f", 0.0653, 0.0027, 0.2026], ["O", "8f", 0.0719, 0.4129, 0.417], ["O", "8f", 0.1137, 0.2167, 0.0449], ["O", "8f", 0.1286, 0.3851, 0.7286], ["O", "8f", 0.1578, 0.1238, 0.5816], ["O", "8f", 0.2445, 0.0801, 0.3426]]}}, "values": {"formation_energy_eV_per_atom": -2.675, "energy_above_hull_meV_per_atom": 0, "band_gap_eV": 6.92, "gap_is_direct": false, "least_direct_gap_eV": 6.95, "density_g_per_cm3": 3.61, "volume_Å3_per_atom": 12.31, "magnetic_order_without_4f_moments": "none", "dimensions_of_bonding": 3, "is_polar": false, "nearest_neighbours_Å": {"P–O": 1.49, "Li–O": 1.96, "Tb–O": 2.3}, "neighbours": {"Li": "6 O (2 at 1.96, 2 at 1.98 and 2 at 2.71 Å)", "Tb": "8 O at 2.30 to 2.51 Å [distorted TbO₈ triangular dodecahedron]", "P1 and P2": "4 O at 1.49 to 1.61 Å", "O1 and O2": "1 P at 1.49 to 1.50 Å, 1 Li at 1.96 to 1.98 Å and 1 Tb at 2.41 to 2.51 Å", "O3 and O4": "1 P at 1.49 Å and 1 Tb at 2.30 to 2.35 Å", "O5": "2 P at 1.59 and 1.61 Å (131° apart) and 1 Li at 2.71 Å", "O6": "2 P at 1.59 and 1.60 Å (135° apart)"}, "shortest_distances_of_other_pairs_Å": {"Li–P": 2.9, "Li–Tb": 3.49}, "lowest_mixture_of_other_formulas": [{"formula": "TbP3O9", "space_group": "C222_1", "share_of_atoms": 0.722, "formation_energy_eV_per_atom": -2.731, "structure_is_by_analogy": true}, {"formula": "LiPO3", "space_group": "P2/c", "share_of_atoms": 0.278, "formation_energy_eV_per_atom": -2.458}], "energy_above_that_mixture_meV_per_atom": -20}, "measured": ["Measured at an unlisted temperature: a = 16.334 Å, b = 7.050 Å, c = 9.629 Å and β = 126.03° (Acta Crystallographica E, 2006; COD 2211740). The relaxed volume is 1.2% smaller. In the measured cell, the relaxed fractional coordinates put every atom within 0.03 Å of its measured place.", "Measured: volume 12.45 Å³/atom (293 K, diffraction)."], "notes_on_the_results": {"notes": ["Through its 6 O, Li shares edges with 2 Tb and 2 P, and corners with 4 P. Through its 8 O, Tb shares edges with 2 Li, and corners with 8 P. Through its 4 O, P1 shares corners with 2 Li, 2 Tb and 2 P (P–O–P 131 to 135°). Through its 4 O, P2 shares an edge with 1 Li, and corners with 2 Tb and 2 P (P–O–P 131 to 135°).", "The relaxed crystal is itself among the listed phases, one from the Materials Project, and the Materials Project or the COD lists a sample in its space group.", "No moments survive from a start with parallel spins.", "The band gap is indirect, from a point near k = (0, 0.31, 0) to Γ. At their nearest, the two edges' k-points lie 0.27 Å⁻¹ apart. The least direct gap lies at Γ. Here k is in the reciprocal axes of the conventional cell."]}, "run_times": {"relaxation_and_ground_state": ["The learned potential PET-OMat, first guess at the structure, which DFT may not use (36 atoms): 9 s on 4 vCPUs (AMD EPYC).", "Our DFT code, r²SCAN single point, 2 runs (36 atoms): 10 s (24 k-points, spin-polarised) and 17 s (96 k-points) on 16 vCPUs (AMD EPYC).", "Our DFT code, r²SCAN relaxation (36 atoms, 24 k-points, 9 steps): 17 s on 16 vCPUs (AMD EPYC).", "Our DFT code, r²SCAN single point with band energies, 2 runs (36 atoms, 24 k-points): 10 s (bands at 15 k-points) and 18 s (bands at 77 k-points) on 16 vCPUs (AMD EPYC).", "Together these used 20 vCPU-minutes."]}}